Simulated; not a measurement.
{"formula": "K4Na2Pd(HIO6)2·8H2O", "space_group": "P-1", "property": "orbital make-up of the electronic states", "method": {"name": "r²SCAN, with Löwdin's projections of the states", "program": "our DFT code", "known_error": "In our tests on 61 crystals, our DFT code and VASP agreed within 0.05 eV on a centre and 1 point on a share nine times in ten, but another choice of orbitals often changes a share by 10 to 60% of itself, and typically moves a centre by 0.1 eV, or by 0.3 for an early metal's d and 0.7 for a metal's p."}, "notes": ["Our DFT code projects the states on free atoms' orbitals, made orthogonal by Löwdin's method, and our own script averages over energy, so counts and shares are approximate.", "A shell's centre is the mean energy of the middle 80% of its filled states, over all its element's atoms, and its marks are the means around their 10% and 90% points. Its count includes its share of the bonds, so a formally empty shell has one too.", "What a shell has below the lowest energy that is counted, as in the 2s bands of N, O and F, is left out, so its count can be short.", "Energies are from the valence-band top, and states are counted down to −12 eV, or −17 for K 3p. A shell may have gaps between its marks, so its centre is a mean and needn't be a level. Weight in a distant band can pull a mark far out, and the centre too.", "The shares of the highest filled and the lowest empty state are means over any states that are degenerate with them. Those within 0.3 eV can differ, since a flatter band nearby can outweigh that state.", "These states are calculated without spin–orbit coupling, which would split I 5p.", "The remaining notes are on the crystal's structure and ground state.", "In our tests on compounds of Rh, Ir, Pd, Pt or Au with oxygen or a halogen, the gap in r²SCAN was typically 30 to 50% narrower than HSE06's, which may itself be too wide."], "caution": "Some of these results are doubtful; see the notes after them.", "structure": {"cell": {"a": 6.726, "b": 7.205, "c": 10.805, "alpha": 93.33, "beta": 103.29, "gamma": 94.96}, "sites": [["K", "2i", 0.3939, 0.6644, 0.3912], ["K", "2i", 0.4146, 0.6798, 0.8636], ["Na", "2i", 0.2075, 0.1755, 0.7663], ["Pd", "1a", 0, 0, 0], ["H", "2i", 0.0383, 0.4713, 0.8806], ["H", "2i", 0.1209, 0.5114, 0.6293], ["H", "2i", 0.1422, 0.3534, 0.5314], ["H", "2i", 0.149, 0.3842, 1.004], ["H", "2i", 0.1909, 0.9855, 0.4309], ["H", "2i", 0.1773, 0.8739, 0.6112], ["H", "2i", 0.321, 0.639, 0.1362], ["H", "2i", 0.3553, 0.8572, 0.1401], ["H", "2i", 0.4136, 0.8937, 0.6216], ["I", "2i", 0.1556, 0.2027, 0.2588], ["O", "2i", 0.0144, 0.2966, 0.3727], ["O", "2i", 0.1022, 0.8941, 0.8537], ["O", "2i", 0.1413, 0.9577, 0.3382], ["O", "2i", 0.1587, 0.4043, 0.9167], ["O", "2i", 0.1707, 0.4223, 0.1774], ["O", "2i", 0.2021, 0.4063, 0.6197], ["O", "2i", 0.2635, 0.0712, 0.1316], ["O", "2i", 0.2914, 0.9646, 0.6024], ["O", "2i", 0.4125, 0.2639, 0.3622], ["O", "2i", 0.4259, 0.7422, 0.1393]], "relaxed_in": "r²SCAN", "starting_structure": "a measured one from the Crystallography Open Database"}, "values": {"filled_shells": {"K 3p": {"electrons_per_atom": 6.0, "centre_eV": -12.56, "lower_mark_eV": -12.7, "upper_mark_eV": -12.4}, "Pd 4d": {"electrons_per_atom": 8.5, "centre_eV": -1.42, "lower_mark_eV": -4.9, "upper_mark_eV": 0.0}, "H 1s": {"electrons_per_atom": 0.4, "centre_eV": -7.66, "lower_mark_eV": -8.6, "upper_mark_eV": -4.9}, "I 5p": {"electrons_per_atom": 1.5, "centre_eV": -6.82, "lower_mark_eV": -8.3, "upper_mark_eV": -4.8}, "O 2p": {"electrons_per_atom": 5.0, "centre_eV": -3.76, "lower_mark_eV": -7.8, "upper_mark_eV": -1.7}}, "shares_within_0.3_eV_of_the_valence_band_top_percent": {"Pd 4d": 64, "O 2p": 30, "the rest": 5}, "shares_within_0.3_eV_of_the_conduction_band_bottom_percent": {"O 2p": 48, "Pd 4d": 7, "H 1s": 3, "I 5p": 1, "the rest": 42}, "shares_of_the_highest_filled_state_percent": {"Pd 4d": 61, "O 2p": 37, "the rest": 2}, "shares_of_the_lowest_empty_state_percent": {"O 2p": 42, "Pd 4d": 4, "H 1s": 4, "the rest": 50}}, "ground_state": {"method": "r²SCAN", "program": "our DFT code", "energy_above_hull_meV_per_atom": 0, "magnetic_order": "none"}, "notes_on_the_results": {"notes": ["The highest energy at which K 3p holds most of the states is −12.38 eV, and the next band begins 0.65 eV above that.", "The rest of the states lies in shells that aren't named, such as most elements' outer s, or in no orbital, as between the atoms. At the conduction-band bottom it is so large that the named shells are a poor description. Most metals' empty p shells aren't projected on, so their neighbours' counts and shares take in part of that weight."]}, "run_times": {"this_property": ["Our DFT code, r²SCAN single point with density of states (47 atoms, 48 k-points, 432-point k-mesh for the density of states): 1.9 min on 16 vCPUs (AMD EPYC)."]}}